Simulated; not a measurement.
{"formula": "PdVO4", "space_group": "I4_1md", "property": "plasma frequency and Fermi velocity", "method": {"name": "r²SCAN", "program": "The DFT code and BoltzTraP2 26.3.1", "known_error": "In our tests on 28 metals, its plasma frequencies missed the measured ones by 13% in the median and were mostly too high, most of all in the magnets Fe and FeSn, at 1.7 and 2.6 times the measured."}, "notes": ["BoltzTraP2 interpolated the bands from 614 irreducible k-points. The sums over the Fermi surface are at 300 K, without spin–orbit coupling, averaged over magnetic domains. The plasma frequency is Drude's, unscreened. All electrons are taken to have one mean free path λ, which isn't calculated. Correlations that make electrons heavier are left out.", "These are the figures of the magnetic order that is given, and can change much with that order.", "The remaining notes are on the crystal's structure and ground state.", "Without a U, r²SCAN can turn an insulating oxide or halide with moments into a metal.", "r²SCAN can give a metal moments that are too large, or that the real one lacks, and can choose the wrong order."], "caution": "Some of these results are doubtful; see the notes after them.", "structure": {"cell": {"a": 6.403, "c": 5.997}, "sites": [["Pd", "4a", 0, 0, 0], ["V", "4a", 0, 0, 0.4981], ["O", "8b", 0, 0.303, 0.5091], ["O", "8b", 0, 0.3111, 0.9871]], "relaxed_in": "r²SCAN", "starting_structure": "a calculated one from the Alexandria database"}, "values": {"plasma_frequency_eV": 0.26, "rms_fermi_velocity_1e5_m_per_s": 1.23, "resistivity_times_mean_free_path_1e-16_ohm_m2": 970, "lowest_plasma_frequency_eV": 0.25, "highest_plasma_frequency_eV": 0.28, "resistivity_times_mean_free_path_along_best_axis_1e-16_ohm_m2": 812, "resistivity_times_mean_free_path_along_worst_axis_1e-16_ohm_m2": null}, "ground_state": {"method": "r²SCAN", "program": "dft", "energy_above_hull_meV_per_atom": 89, "magnetic_order": "antiferromagnetic"}, "notes_on_the_results": {"notes": ["The plasma frequency is 0.25 eV in the ab plane and 0.28 along c, with a root mean square of 0.26. On their own k-mesh, these sums have 0.018 states per eV and atom at the Fermi level.", "The resistivity times λ is 1100 × 10⁻¹⁶ Ω m² in the ab plane and 812 along c, with a harmonic mean of 970. A product of over 999 isn't given as a value, since it is only rough, and the k-mesh's noise can make it far too low.", "In this method it has few carriers, whose number rests on a slight overlap of the bands, so these figures are only rough."]}, "run_times": {"this_property": ["r²SCAN single point with band energies, 6 runs (24 atoms, 360 k-points, spin-polarised): from 69 s (bands at 82 k-points) to 2.4 min (bands at 320 k-points) on 16 vCPUs (AMD EPYC), summing to 12 min.", "BoltzTraP2, band interpolation and Boltzmann transport, 3 runs (24 atoms, 10 bands): from 3 s (242 irreducible k-points) to 5 s (614 irreducible k-points) on 4 vCPUs (AMD EPYC), summing to 12 s.", "Together these used 3.2 vCPU-hours."]}}